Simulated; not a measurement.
{"formula": "Rb2SnP2", "space_group": "Ibam", "property": "effective masses", "method": {"name": "r²SCAN+rVV10 without spin–orbit coupling or phonons, as the bare bands' conductivity masses, averaged over each edge's carriers at 300 K", "program": "The DFT code and BoltzTraP2 26.3.1", "known_error": "In our tests against HSE06 with spin–orbit coupling, r²SCAN's mean masses were 8% off for the electrons of 12 semiconductors and 13% off for the holes of nine, which were mostly too light."}, "notes": ["A carrier's mass is the harmonic mean over directions.", "The distance to the next band is the least at one k-point, among the states within 0.1 eV of the edge.", "Coordinates of k are in the reciprocal axes of the conventional cell.", "The remaining notes are on the crystal's structure and ground state.", "The gap in r²SCAN+rVV10 is typically 20 to 30% too narrow, by our tests."], "caution": "Some of these results are doubtful; see the notes after them.", "structure": {"cell": {"a": 7.301, "b": 13.67, "c": 6.703}, "sites": [["Rb", "8j", 0.1543, 0.3526, 0], ["Sn", "4a", 0, 0, 0.25], ["P", "8j", 0.1804, 0.1008, 0]], "relaxed_in": "r²SCAN+rVV10", "starting_structure": "a calculated one, made by putting other elements into a structure from the Materials Project or the Crystallography Open Database and relaxing it with the learned potential PET-OMat"}, "values": {"electron_mass_mₑ": 1.1, "electron_masses_by_direction_mₑ": {"along c": 0.49, "along a": 2.4, "along b": 5.3}, "electron_density_of_states_mass_mₑ": 2.9, "effective_density_of_conduction_states_at_300_K_per_cm3": 1.2e+20, "conduction_bottom_at": "near k = (0, 0.89, 0.38)", "distance_to_the_next_conduction_band_eV": 0.03, "hole_mass_mₑ": 1.4, "hole_masses_by_direction_mₑ": {"along c": 0.84, "along b": 1.4, "along a": 4.3}, "hole_density_of_states_mass_mₑ": 1.6, "effective_density_of_valence_states_at_300_K_per_cm3": 4.9e+19, "valence_top_at": "zone-boundary point k = (0, 1, 0)", "distance_to_the_next_valence_band_eV": 0.29}, "ground_state": {"method": "r²SCAN+rVV10", "program": "dft", "energy_above_hull_meV_per_atom": 11, "magnetic_order": "none"}, "notes_on_the_results": {"notes": ["HSE06 puts the conduction bottom at Γ, so the electrons' masses may differ from these."]}, "run_times": {"this_property": ["r²SCAN+rVV10 single point with band energies, 2 runs (10 atoms, 32 k-points): 12 s (bands at 1 k-point) and 21 s (bands at 32 k-points) on 4 vCPUs (Intel Xeon).", "r²SCAN+rVV10 single point with band energies, 5 runs (10 atoms, 32 k-points): from 13 s (bands at 210 k-points) to 21 s (bands at 261 k-points) on 16 vCPUs (Intel Xeon), summing to 82 s.", "BoltzTraP2, band interpolation and Boltzmann transport (10 atoms, 5 bands, 713 irreducible k-points): 13 s on 4 vCPUs (AMD EPYC).", "Together these used 25 vCPU-minutes."]}}